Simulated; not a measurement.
{"material": "I4₁/amd Mo₂N(001) on Pm-3m PaIr₃(100)", "family": "joints between two conductors", "design": {"substrate": "PaIr3", "film": "Mo2N", "fit": 1}, "method": "One abrupt interface between two stoichiometric slabs in vacuum, at 0 K, with the film strained to the substrate. Indices are on the axes of each space group's standard setting. Each crystal was relaxed beforehand in r²SCAN+rVV10 in VASP. The learned potential PET-MAD ranked its faces and endings, and with D3 chose the arrangement, and but for magnetic metals and some other magnets set the film's thinning and inner displacements and each slab's far face, which DFT holds as they are. r²SCAN+rVV10 in our DFT code (PAW, 480 eV, dipole correction) relaxed up to 6 Å on each side of the interface, and the same atoms of each slab alone, for up to three pairs of endings. The values are those of the pair with the highest work of separation less the cost of its two cuts, which is the potential's less what the bare slabs gain in DFT.", "check_against_measurements": {"summary": "The works were compared with published values for 30 pairs. The 6 pairs of solid elements, whose values rest on estimated surface energies, were 0.27 J/m² off (root mean square), but the 24 of a metal on a carbide, nitride or boride, mostly measured as liquid drops and then raised by 28% (the median by which the solid metals' calculated surface energies exceed their liquids' measured surface tensions), were 1.3 J/m² too high on average, and their differences hardly beat predicting none (1.15 against 1.26 J/m²). The work functions of 41 faces, nearly all of elements, were 0.31 eV off, and 0.11 eV too low on average. Works between other compounds, and the distance, are unchecked. About a fifth of the library was added after this comparison: most of its magnets, ordered alloys and semimetals, every crystal of over 24 atoms, and those with Pr, Nd or a noble gas.", "properties": {"work of separation": {"bar": "missed, with an error in a change of 1.18 J/m², against a bar of 0.45 and 1.44 for predicting no change", "least_change_taken_as_resolved": "1.45 J/m²"}, "contact potential": {"bar": "missed, with an error in a change of 0.41 eV, against a bar of 0.30 and 0.82 for predicting no change", "least_change_taken_as_resolved": "0.45 eV"}}}, "warnings": ["Nothing tests how far the two crystals would react in time, or whether this interface could be grown. Other faces, endings or oxygen contents can give very different values."], "substrate": {"formula": "PaIr3", "space_group": "Pm-3m", "lattice_lengths_A": [4.049, 4.049, 4.049], "face": "(100)", "cells_in_the_ending": 1, "outer_planes_before_relaxing": "Ir₂, PaIr at 2.0 Å", "on_the_relaxed_bare_face": "each element's outermost atom lies at a depth of 0.0 Å for Ir and 1.8 Å for Pa", "bare_work_function_eV": 5.17}, "film": {"formula": "Mo2N", "space_group": "I4_1/amd", "lattice_lengths_A": [4.255, 4.255, 7.913], "face": "(001)", "cells_in_the_ending": 1, "outer_planes_before_relaxing": "Mo₂N, Mo₂N at 2.1 Å", "on_the_relaxed_bare_face": "each element's outermost atom lies at a depth of 0.0 Å for N and 0.4 Å for Mo", "note": "The lattice lengths are the unstrained crystal's, and the bare levels the strained film's.", "bare_work_function_eV": 3.83}, "fit": "1 cell of Mo₂N(001) on 1 of PaIr₃(100), with [010] along [010], in 16.4 Å² and 30 atoms; the film is strained by −4.8% and −4.8% in the plane and +7.6% along its normal", "values": {"work_of_separation_J_per_m2": 4.76, "shortest_distance_across_A": 2.32, "contact_potential_eV": -1.33}, "standard_errors": {}, "definitions": {"work_of_separation_J_per_m2": "The energy to part the interface into two relaxed slabs, with the film still strained.", "shortest_distance_across_A": "The shortest distance between an atom of the substrate and one of the film.", "contact_potential_eV": "The film's work function less the substrate's, on the bare faces that join."}, "search": ["the learned potential PET-MAD, with D3's dispersion, relaxed 32 placings of 3 pairs of endings, and has a work of separation of 5.01 J/m² for this one", "PaIr₃ ends, before relaxing and in one cell of its face, in Ir₂, PaIr at 2.0 Å", "Mo₂N ends, before relaxing and in one cell of its face, in Mo₂N, Mo₂N at 2.1 Å"], "other_endings": ["in the same DFT with PaIr₃ ending in PaIr, Ir₂ at 2.0 Å, which ranks 0.68 J/m² behind: contact potential −0.34 eV and work of separation 4.03 J/m², with a bare work function of 4.17 eV for PaIr₃ and N–Pa nearest across (its joined cell's furthest atom, of Ir, moved 0.14 Å)", "in the same DFT with PaIr₃ ending in Ir, PaIr at 2.0 Å (the cut goes through a plane of Ir₂, and leaves it partly filled, with Ir), which ranks 0.99 J/m² behind: contact potential −0.46 eV and work of separation 3.94 J/m², with a bare work function of 4.30 eV for PaIr₃ and Mo–Ir nearest across (its joined cell's furthest atom, of Ir, moved 0.15 Å)"], "bonding": "shortest distance across 2.32 Å (N–Ir, the film's atom first); contacts within 1.17 times their covalent radii and 0.7 Å of both atoms' shortest: N–Ir 6.1 per nm² at 2.32 Å, Mo–Ir 48.8 per nm² at 2.75–2.85 Å", "structure": {"cell_A": [[4.049, 0.0, 0.0], [0.0, 4.049, 0.0], [0.0, 0.0, 38.4]], "symbols": "Pa Ir Ir Ir Pa Ir Ir Ir Pa Ir Ir Ir Mo N Mo Mo N Mo Mo N Mo Mo N Mo Mo N Mo Mo N Mo", "substrate_atoms": 12, "positions_from_the_learned_potential_A": [[0.0, 4.04, 7.64], [2.03, 2.02, 7.82], [0.0, 2.02, 9.74], [2.03, 4.05, 9.74], [4.04, 4.04, 11.79], [2.02, 2.02, 11.78], [0.0, 2.03, 13.82], [2.02, 0.0, 13.82], [0.0, 0.01, 15.87], [2.03, 2.03, 15.84], [4.04, 2.04, 17.97], [2.02, 0.01, 17.93], [2.04, 0.01, 30.35], [2.04, 2.04, 30.76], [0.02, 2.04, 30.38], [0.02, 0.01, 28.57], [2.04, 0.01, 28.3], [2.04, 2.04, 28.44], [0.02, 2.04, 26.2], [0.01, 0.01, 26.42], [2.04, 0.02, 26.14], [2.04, 2.04, 24.22], [0.01, 2.04, 24.06], [0.01, 0.01, 24.25], [2.05, 0.01, 22.33], [2.02, 2.04, 22.0], [4.05, 2.04, 21.92], [4.04, 0.02, 19.91], [2.02, 0.01, 20.3], [2.02, 2.04, 19.82]], "relaxed_positions_A": [[0.0, 4.04, 7.64], [2.03, 2.02, 7.82], [0.0, 2.02, 9.74], [2.03, 4.05, 9.74], [4.04, 4.04, 11.79], [2.02, 2.02, 11.78], [-0.0, 2.02, 13.8], [2.02, -0.0, 13.8], [-0.0, -0.0, 15.84], [2.02, 2.02, 15.82], [4.05, 2.02, 17.91], [2.02, -0.0, 17.87], [2.03, -0.0, 30.26], [2.03, 2.02, 30.67], [0.0, 2.02, 30.29], [0.0, -0.0, 28.48], [2.02, -0.0, 28.21], [2.02, 2.02, 28.35], [0.0, 2.03, 26.11], [0.0, -0.0, 26.33], [2.03, 0.0, 26.05], [2.02, 2.03, 24.17], [-0.0, 2.03, 23.93], [-0.0, 0.0, 24.14], [2.02, 0.0, 22.23], [2.02, 2.03, 21.96], [4.05, 2.03, 21.76], [4.05, -0.0, 19.88], [2.02, 0.0, 20.19], [2.02, 2.03, 19.76]], "largest_force_eV_per_A": 0.067}, "run_times": ["structure search with the learned potential PET-MAD and D3 (30 atoms): 79 s on 16 vCPUs (AMD EPYC).", "r²SCAN+rVV10 relaxation of a slab in our DFT code, 6 runs (12 to 30 atoms): 50 to 157 s each on 16 vCPUs (AMD EPYC, Intel Xeon).", "r²SCAN+rVV10 single point of a slab in our DFT code, 6 runs (12 to 30 atoms): 52 to 142 s each on 16 vCPUs (AMD EPYC, Intel Xeon).", "r²SCAN+rVV10 relaxation of a slab in our DFT code (18 atoms): 60 s on 16 vCPUs (Intel Xeon).", "r²SCAN+rVV10 single point of a slab in our DFT code (18 atoms): 13 s on 16 vCPUs (AMD EPYC)."]}